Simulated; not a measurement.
{"property": "energy of a planar fault", "host": "BAs", "host_structure": "zinc-blende", "fault": "intrinsic stacking fault on (1 1 1)", "condition": "−2% of biaxial strain", "series": ["The intrinsic stacking fault on (1 1 1) in zinc-blende BAs, by biaxial strain"], "definition": "The energy is the excess over the perfect crystal, for each unit of the fault's area. A negative energy means that the faulted crystal lies below the perfect one. The strain lies in the fault's plane, and the crystal is free along the normal.", "method": "r²SCAN, with plane waves and PAW, in a periodic cell of 34 atoms with no vacuum, and one fault in its 47 Å. The stacking defines the structure, so none was searched for. The atoms and the cell relaxed along the normal, keeping the threefold symmetry. The plane waves faded out smoothly about a cutoff of 390 eV, with Gaussian smearing of 0.01 eV, and energies are taken to zero width. It was relaxed on 8×8×1 k-points, and its energy is on 14×14×1. The DFT code's search for lower electronic states ran on each final structure, and included magnetic ones. HSE06, PBEsol and LDA repeated it as single points on r²SCAN's structures, at 300, 300 and 300 eV. The structures were scaled by 0.997 for PBEsol and 0.989 for LDA, which brings the pure host to that functional's own volume. HSE06 took the coarser mesh, and its energies add r²SCAN's change from that to the finer one. TASK gave band edges alone. There is no spin–orbit coupling, and no vibration or temperature. Neighbours are listed out to 2.53 Å, or to 1.22 times the nearest one's distance if that is more.", "known_errors": "Against measured intrinsic, I2 and single Shockley faults in 20 semiconductors, the median error was 10% (6 mJ/m²) in r²SCAN, 11% in HSE06, 18% in PBEsol and 29% in LDA. r²SCAN missed by a factor of 1.7 to 4.6 in ZnO, where it was low, and in GaN, InN, BeO, ZnS and ZnSe, where it was high. Other stackings' energies weren't checked. Cells half as long again moved 14 faults' energies by 1.2 mJ/m² (0.5%) on average, and at most by 9 (2.5%). The effect of strain or of carriers hasn't been checked against measurements.", "fault_energy_mJ_per_m2": {"r2SCAN": 14.7, "HSE06": 11.2, "PBEsol": -13.4, "LDA": -15.7}, "agreement": "The methods disagree on the sign. They span 30.4, or 221% of their mean size.", "band_edges": {"about": "These are one-electron levels of the repeated cell, with no exciton. Each shift is from the perfect crystal's edge, aligned by the atoms' potentials midway between faults, and a narrowing over the gap means that the bands overlap. r²SCAN looked for the edges at the crystal's valleys and along lines of the plane's zone, and the other functionals took its best k-points, which are in the cell's first two reciprocal vectors. A share is a level's within 4 Å of a fault's middle, where 18% of the atoms lie. A level that the fault binds weakly or repels depends on the faults' spacing, and on the field that their steps of potential leave between them. A shift away from the gap comes from the repetition, and a lone fault has none. Against 12 measured falls of an exciton's energy at stacking faults, HSE06's narrowing had a median error of 23% (0.03 eV). It was within 15% for six of seven faults in 4H-SiC and 78% too large for the (4,1) fault, and 31 to 52% too small in GaN, ZnO and GaAs. Other boundaries' levels weren't checked. Cells half as long again moved five narrowings by 0.02 eV (14%) on average, and more than doubled 3C-SiC's, which is polar.", "HSE06": {"perfect_gap_eV": 1.695, "narrowing_eV": 0.002, "last_filled_level": {"shift_eV": 0.045, "share_near_a_fault": 0.45, "k_in_the_plane": [0.0, 0.0]}, "first_empty_level": {"shift_eV": 0.043, "share_near_a_fault": 0.06, "k_in_the_plane": [0.4, 0.0]}}, "r2SCAN": {"perfect_gap_eV": 1.237, "narrowing_eV": 0.001, "last_filled_level": {"shift_eV": 0.043, "share_near_a_fault": 0.43, "k_in_the_plane": [0.0, 0.0]}, "first_empty_level": {"shift_eV": 0.042, "share_near_a_fault": 0.06, "k_in_the_plane": [0.4, 0.0]}}, "TASK": {"perfect_gap_eV": 1.427, "narrowing_eV": 0.001, "last_filled_level": {"shift_eV": 0.045, "share_near_a_fault": 0.42, "k_in_the_plane": [0.0, 0.0]}, "first_empty_level": {"shift_eV": 0.044, "share_near_a_fault": 0.05, "k_in_the_plane": [0.4, 0.0]}}, "agreement_on_the_narrowing": "Every method is within 0.01 of zero."}, "rise_in_an_electron's_potential_energy_across_the_fault_towards_the_cation_face_eV": {"r2SCAN": -0.044, "HSE06": -0.052, "PBEsol": -0.045, "LDA": -0.044}, "at_the_fault_r2SCAN": {"energy_for_each_cell_of_the_plane_meV": 8.8, "area_of_that_cell_ang2": 9.52, "on_the_coarser_mesh_mJ_per_m2": 15.5, "expansion_along_the_normal_ang": 0.034, "layers_by_cubic_or_hexagonal_stacking": "cccccccchhccccccc", "nearest_inequivalent_atoms": [{"element": "B", "height_ang": -5.21, "stacking": "cubic", "neighbours_ang": "3 As at 2.040, 1 As at 2.067", "bader_charge_e": 0.23}, {"element": "As", "height_ang": -3.15, "stacking": "cubic", "neighbours_ang": "3 B at 2.040, 1 B at 2.067", "bader_charge_e": -0.22}, {"element": "B", "height_ang": -2.44, "stacking": "hexagonal", "neighbours_ang": "3 As at 2.040, 1 As at 2.086", "bader_charge_e": 0.22}, {"element": "As", "height_ang": -0.35, "stacking": "hexagonal", "neighbours_ang": "3 B at 2.042, 1 B at 2.086", "bader_charge_e": -0.22}, {"element": "B", "height_ang": 0.36, "stacking": "hexagonal", "neighbours_ang": "3 As at 2.042, 1 As at 2.083", "bader_charge_e": 0.21}, {"element": "As", "height_ang": 2.44, "stacking": "hexagonal", "neighbours_ang": "3 B at 2.042, 1 B at 2.083", "bader_charge_e": -0.22}, {"element": "B", "height_ang": 3.15, "stacking": "cubic", "neighbours_ang": "3 As at 2.042, 1 As at 2.065", "bader_charge_e": 0.22}, {"element": "As", "height_ang": 5.21, "stacking": "cubic", "neighbours_ang": "3 B at 2.040, 1 B at 2.065", "bader_charge_e": -0.22}]}, "perfect_crystal_r2SCAN": {"space_group": "F-43m (216)", "unstrained_cell_to_which_the_indices_refer": {"a_ang": 4.785, "b_ang": 4.785, "c_ang": 4.785, "alpha": 90.0, "beta": 90.0, "gamma": 90.0}, "bulk_modulus_at_fixed_shape_and_sites_GPa": 141, "unstrained_gap_eV": 1.38, "stress_xx_yy_zz_GPa_tension_positive": [-8.3, -8.3, 0.0], "atoms": [{"element": "As", "neighbours_ang": "3 B at 2.040, 1 B at 2.069", "bader_charge_e": -0.22}, {"element": "B", "neighbours_ang": "3 As at 2.040, 1 As at 2.069", "bader_charge_e": 0.22}]}, "structure_r2SCAN": {"space_group": "P3m1 (156)", "cell_ang": [[3.316, 0.0, 0.0], [1.658, 2.871, 0.0], [0.0, 0.0, 47.195]], "atoms_ang": ["B 0.000 0.000 -0.016", "As 0.000 0.000 2.053", "B 3.316 1.914 2.758", "As 3.316 1.914 4.827", "B 1.658 0.957 5.532", "As 1.658 0.957 7.601", "B 0.000 0.000 8.306", "As 0.000 0.000 10.375", "B 3.316 1.914 11.080", "As 3.316 1.914 13.149", "B 1.658 0.957 13.854", "As 1.658 0.957 15.923", "B 0.000 0.000 16.628", "As 0.000 0.000 18.697", "B 3.316 1.914 19.402", "As 3.316 1.914 21.469", "B 1.658 0.957 22.175", "As 1.658 0.957 24.261", "B 3.316 1.914 24.971", "As 3.316 1.914 27.055", "B 1.658 0.957 27.765", "As 1.658 0.957 29.830", "B 0.000 0.000 30.535", "As 0.000 0.000 32.603", "B 3.316 1.914 33.309", "As 3.316 1.914 35.377", "B 1.658 0.957 36.083", "As 1.658 0.957 38.151", "B 0.000 0.000 38.857", "As 0.000 0.000 40.925", "B 3.316 1.914 41.631", "As 3.316 1.914 43.700", "B 1.658 0.957 44.405", "As 1.658 0.957 46.474"]}, "run_times": ["r²SCAN relaxation of the perfect crystal, in the DFT code (2 atoms): 7 s on 8 vCPUs (AMD EPYC).", "r²SCAN relaxation of a fault, with single points of it and of the perfect crystal, in the DFT code (34 atoms): 800 s on 16 vCPUs (Intel Xeon).", "HSE06 single points on r²SCAN's structures, in the DFT code (34 atoms): 346 s on 16 vCPUs (AMD EPYC).", "PBEsol search for the perfect crystal's volume, in the DFT code (2 atoms): 7 s on 8 vCPUs (AMD EPYC).", "PBEsol single points on r²SCAN's structures, in the DFT code (34 atoms): 88 s on 16 vCPUs (AMD EPYC).", "LDA search for the perfect crystal's volume, in the DFT code (2 atoms): 5 s on 8 vCPUs (Intel Xeon).", "LDA single points on r²SCAN's structures, in the DFT code (34 atoms): 128 s on 16 vCPUs (Intel Xeon).", "TASK single points on r²SCAN's structures, in the DFT code (34 atoms): 156 s on 16 vCPUs (Intel Xeon 6975P-C)."]}